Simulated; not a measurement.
{"formula": "Cu4TiSe4", "space_group": "I-42m", "property": "refractive index and optical absorption", "method": {"name": "r²SCAN by independent particles, moved to HSE06's gap, without excitons, local fields, phonons or spin–orbit coupling", "program": "dft", "known_error": "In our tests on 54 crystals with direct gaps over 1.2 eV, it missed the refractive index measured below the gap by 3% on average, while Abbe numbers were about a quarter too high, and absorption near the edge was often only half the measured."}, "notes": ["The onsets share the error of HSE06's gap. In our tests on nine compounds of Cu with an early transition metal, HSE06 was usually too wide, by 0.3 eV on average, and in two such oxides of Ag it was within 0.25.", "Coordinates of k are in the reciprocal axes of the conventional cell.", "The remaining notes are on the crystal's structure and ground state.", "r²SCAN puts Cu's and Ag's filled d levels too high, so such a compound's gap is typically 0.6 to 1.1 eV too narrow, and can close."], "structure": {"cell": {"a": 5.627, "c": 11.209}, "sites": [["Cu", "4c", 0, 0.5, 0], ["Cu", "4e", 0, 0, 0.2472], ["Ti", "2a", 0, 0, 0], ["Se", "8i", 0.2506, 0.2506, 0.375]], "relaxed_in": "r²SCAN", "starting_structure": "a calculated one, made by putting other elements into a structure from the Materials Project or the Crystallography Open Database and relaxing it with the learned potential PET-OMat"}, "values": {"refractive_index_at_long_wavelengths": 3.0, "electronic_permittivity": 8.99, "refractive_index_at_589_nm": 3.63, "refractive_index_at_589_nm_by_polarisation": {"across c": 3.6, "along c": 3.69}, "birefringence_at_long_wavelengths": 0.028, "birefringence_at_589_nm": 0.094, "abbe_number": null, "onset_of_direct_absorption_at_1_per_μm_eV": 2.46, "onset_above_band_gap_eV": 0.37, "onset_of_direct_absorption_at_10_per_μm_eV": 2.48, "direct_absorption_at_589_nm_per_μm": 0, "efficiency_of_an_ideal_solar_cell_0.5_μm_thick_by_direct_absorption_percent": 10.9}, "ground_state": {"method": "r²SCAN", "program": "dft", "energy_above_hull_meV_per_atom": 0, "magnetic_order": "none"}, "notes_on_the_results": {"notes": ["Every transition is moved up by 0.73 eV, which makes the least direct gap 2.46 eV, as in HSE06. The band gap in HSE06 is 2.09 eV, and without phonons nothing is absorbed between the two.", "The transition across r²SCAN's least direct gap, at a point near k = (0.39, 0.39, 0), is weak: its Kane energy 2|p|²/m is 0.03 eV, as a mean over polarisations (0.05 across c and 0.00 along c). The first transition at that point whose mean Kane energy is 1 eV or more lies 2.54 eV higher. But absorption is strong just above that gap, so the transition across the least direct gap doesn't describe the edge.", "Up to 9 eV, the mean ε₂, smoothed, has peaks of 16 at 2.9 eV, 5.4 at 4.8 eV and 9.4 at 6.5 eV.", "The mean index rises by 1.1070 from 656 to 486 nm, for an Abbe number of 2.4, which doesn't count, since the crystal absorbs at or near those wavelengths.", "Sunlight (AM1.5G) offers 12.6 mA/cm² above the band gap of 2.09 eV, of which a film 500 nm thick on a mirror, with no reflection at its front, absorbs 6.7 by direct transitions. With only the radiative loss of a perfect absorber with that gap, a film's efficiency would be 10.9%. With so indirect a gap a real film also absorbs with a phonon's help, as silicon does, and could be far more efficient."]}, "run_times": {"this_property": ["HSE06 single point with band energies (9 atoms, 75 k-points, bands at 10 k-points): 37 s on 16 vCPUs (AMD EPYC).", "r²SCAN single point with independent-particle optics, 2 runs (9 atoms, 5×5×5 k-mesh): 19 s (1 k-point for the optics, 20 empty bands) and 2.8 min (40 empty bands) on 4 vCPUs (AMD EPYC).", "Together these used 22 vCPU-minutes."]}}